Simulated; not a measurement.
{"formula": "La2MgTiO6", "space_group": "P2_1/c", "property": "point defect", "of": {"defect": "F on O's site", "site": ["O", "4e", 0.3341, 0.2212, 0.0421]}, "method": {"name": "HSE06 supercell at one k-point, with the atoms held where r²SCAN left them after a search in PBEsol, and corrected for its size", "program": "VASP 6.6.1, with our DFT code for the band gap and the permittivities, and pydefect 0.10.1 for the correction", "known_error": "Twenty donors' levels were 0.13 eV from measured ones on average, but the eight deeper than 0.1 eV were 0.3 off and the worst 1.2."}, "notes": ["Charges from +1 to −1 were calculated, in a supercell of 80 atoms whose images lie 11.1 Å apart. There, at one mean-value k-point, away from Γ, VASP relaxed twelve defect structures with PBEsol, and then, with r²SCAN, the best at each charge that the defect held. A relaxation stops, often at its first step in the second functional, once it is predicted to gain under 4 meV more in the first or 8 meV in the second, and that gain is counted. One that runs out of steps may have up to 50 meV left. The size correction (after Kumagai and Oba) uses a static permittivity of 30 to 33 by axis. Of three sites it is on the one that is lowest at a charge of +1, by 0.02 and 0.05 eV in PBEsol. Its other charges were started only there, and on another site its levels may differ.", "Only the nearest neighbours are listed, so longer bonds may be left out.", "In such a compound of Ti, HSE06's gap may be too wide as well as too narrow, and the levels' depths err with it.", "The remaining notes are on the crystal's structure and ground state.", "In a wide-gap oxide of Ti, V, Nb, Ta, Mo or W, the gap in r²SCAN is typically 0 to 15% below the measured edge of absorption, by our tests."], "caution": "Some of these results are doubtful; see the notes after them.", "values": {"host_band_gap_eV": 4.94, "stable_charges": [1, 0], "further_charges_may_be_stable": true, "transition_levels": [{"charges": "+1/0", "above_valence_band_eV": 4.15, "below_conduction_band_eV": 0.79}]}, "structure": {"cell": {"a": 5.559, "b": 5.587, "c": 9.624, "beta": 125.19}, "sites": [["La", "4e", 0.2562, 0.032, 0.7495], ["Mg", "2a", 0, 0, 0], ["Ti", "2d", 0.5, 0, 0.5], ["O", "4e", 0.1795, 0.0172, 0.257], ["O", "4e", 0.2635, 0.7087, 0.0404], ["O", "4e", 0.3341, 0.2212, 0.0421]], "relaxed_in": "r²SCAN", "starting_structure": "a measured one from the Crystallography Open Database"}, "ground_state": {"method": "r²SCAN", "program": "our DFT code", "energy_above_hull_meV_per_atom": 0, "magnetic_order": "none"}, "notes_on_the_results": {"notes": ["VASP then ran HSE06 on two of the defect's structures and on the perfect cell, with the atoms held. Those are the states that were stable in r²SCAN or might become so, and the hybrid hasn't tested any other charge. The valence-band top is the perfect cell's highest level, moved by r²SCAN's step from its k-point to the true top, and the gap of 4.9 eV is HSE06's by our DFT code.", "As the Fermi level rises through the gap, the defect's charge goes from +1 to 0. (+1/0) lies 4.15 eV above the valence-band top and 0.79 eV below the conduction-band bottom. No negative state was found to be stable in the gap (but no starting structure put a second electron into the first one's distortion).", "Counting from the valence-band top, the study from r²SCAN's energies, in the same gap, has (+1/0) at 4.10 eV. That study's energy at a charge of 0 isn't plain r²SCAN's, whose self-interaction tends to spread a carrier. The trapped electron's energy is taken from its orbital, as calculated in the same structure without that carrier.", "At a charge of +1, it has 1 Mg at 2.05 Å, 1 Ti at 2.22 Å and 3 La at 2.53 to 2.84 Å, where O had 1 Ti at 1.97 Å, 1 Mg at 2.07 Å and 3 La at 2.44 to 2.80 Å. At a charge of 0, with one unpaired electron and 93% of the atoms' spin on one Ti, it has 1 Mg at 2.04 Å, 1 Ti at 2.17 Å and 3 La at 2.54 to 2.83 Å, where O had 1 Ti at 1.97 Å, 1 Mg at 2.07 Å and 3 La at 2.44 to 2.80 Å.", "With self-interaction taken out, the study in r²SCAN traps an electron 0.84 eV from the conduction-band bottom, at a charge of 0. Methods can differ by half an eV or more on such a carrier, even on one structure.", "At a charge of −1 the extra electrons spread widely from each of the search's usual starting structures that settled in PBEsol, whose conduction band lies too low. A DX centre isn't ruled out."]}, "run_times": {"this_property": ["Our DFT code, r²SCAN single point (20 atoms, 36 k-points): 18 s on 4 vCPUs (AMD EPYC).", "Our DFT code, HSE06 single point with band energies (20 atoms, 24 k-points, bands at 3 k-points): 62 s on 16 vCPUs (AMD EPYC).", "Our DFT code, r²SCAN single point with band energies (20 atoms, 72 k-points, bands at 4 k-points): 31 s on 4 vCPUs (AMD EPYC).", "Our DFT code, r²SCAN DFPT Γ-point phonons, permittivity and Born charges with their ground state (20 atoms, 36 k-points, further k-points of its own for the field's response): 52 s on 16 vCPUs (AMD EPYC).", "pydefect, finite-size charge corrections, 15 runs: 2 to 3 s each on 4 vCPUs (AMD EPYC), summing to 39 s.", "Its runs, timed or not, include those on the perfect crystal, and the semilocal search for the defect's structures."]}}